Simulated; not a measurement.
{"fragment": "TiH(N(CH3)2)2Cl", "formula": "TiC4H13N2Cl", "face": "Al₃Ti(110)", "about": "Part of a network of reactions for the thermal atomic layer deposition of Al3Ti on itself. The slab was cut from the crystal at rev-vdW-DF2's lattice (a = 3.833, c = 8.610 Å), and is 8.1 Å thick, with its lowest 57% of atoms held and Al outermost. In rev-vdW-DF2 it had the lowest surface energy of 23 endings of 9 low-index faces that aren't polar, each in its smallest cell, at chemical potentials midway between those of the film's equilibria with its two neighbouring solids. In rev-vdW-DF2's tests of this slab with Cl, CO and an adatom, a finer k-mesh than the energies' moved an energy of adsorption by up to 0.03 eV (1.9%), a wider cell (where the site was the same) by 0.007 eV (0.5%), and more held layers by 0.07 eV (4.5%), where the percentages are of those energies' mean size.", "method": "Plane-wave PAW DFT. rev-vdW-DF2 made the structures and vibrations, from starts that learned potentials proposed, and r²SCAN+rVV10, optB88-vdW and RPBE are single points on those structures. optB88-vdW is close kin to rev-vdW-DF2, so their agreement shows little, and RPBE has no dispersion, so it binds large fragments too weakly. A star marks what is adsorbed. Each fragment is alone in its cell on a clean face, where a film that grows is crowded and rough. Energies are electronic, with no zero-point energy unless they say so. The slab is Al66Ti18, with its lowest 48 atoms held, in a cell of 1.40 nm² by 25 Å, with a dipole correction. Its k-mesh is 2×2 shifted for structures and 3×3 shifted for energies, which are extrapolated from a Gaussian smearing of 0.2 eV. Each energy had a search for lower electronic states. rev-vdW-DF2's also tested for a magnet, and the other methods have spin only where it found one. Free molecules and solids were relaxed in rev-vdW-DF2 too, in cells and meshes of their own, and each method has one cutoff for them and the slab. Atoms count as bonded within 1.22 times the sum of their covalent radii plus 0.1 Å, and hollows of different stacking aren't told apart. Wavenumbers are with the slab held still, so by the reduced mass the stretch of a bond to one of its atoms is too low, by up to about half where that atom is much the lighter.", "search": "The learned potential PET-MAD relaxed 112 starts, which were made by docking it at random sites. It then tried 96 changes to the lowest. Another learned potential relaxed 144 more starts. DFT relaxed 3 of the proposed structures.", "known_errors": ["Against 9 binding energies of H, O and small molecules on Ru, Rh and Ir, derived from measurements, the mean absolute error was 0.33 eV (29% of the mean size) in rev-vdW-DF2, 0.49 (43%) in r²SCAN+rVV10, 0.33 (29%) in optB88-vdW and 0.29 (25%) in RPBE. In rev-vdW-DF2, all of them were too strong. RPBE's error is mostly that of NH₃ and two alkanes, which it binds too weakly or not at all. In rev-vdW-DF2, 7 differences between them of over 0.2 eV (0.61 on average) were 25% off, and 100% had the right sign. So rev-vdW-DF2 missed our pass mark (0.2 eV and 25%, with differences under 50% off and 85% right in sign). Trends between faces are barely tested. No measured case had a halogen, a precursor or a large ligand, or was on Mo or a compound.", "In all 26 whole reactions that were checked against tabulated enthalpies (of metal halides, carbonyls and RuO₄), all four methods put the way from the gaseous precursor to the film too far uphill, by a mean 1.6 to 1.9 eV a molecule (47% to 57% of the mean size). Their spread doesn't show this error, and how it's shared among the steps is unknown.", "A random 75 early fragments were searched again, about three times as hard and from another seed. In rev-vdW-DF2 that found a state over 0.1 eV lower (3% of a mean formation energy) in 6 of them, by at most 0.8 eV. The larger ones among them had had about 50 to 65 starts on PET-MAD, where later ones have 112."], "first_starts_that_became_something_else_on_PET-MAD": {"TiH(N(CH3)2)2* + Cl*": 2}, "formation_energy_eV": {"reaction": "Ti(solid) + 4 CH4(g) + 2 NH3(g) + HCl(g) → TiH(N(CH3)2)2Cl* + 5 H2(g)", "rev-vdW-DF2": -0.98, "r²SCAN+rVV10": -0.83, "optB88-vdW": -1.28, "RPBE": 1.66, "range": "2.94 eV, 248% of their mean size (0.45 eV without RPBE)", "signs": "differ, but only by RPBE's"}, "in_rev-vdW-DF2": {"bonded": "Ti to 4 Al and 1 Ti; N to 1 Al (×2); Cl to 1 Al; H to 1 Al", "bonds_to_the_slab_Å": {"Ti1–Ti(s)": [2.75], "Ti1–Al(s)": [2.85, 2.85, 2.88, 2.94], "N6–Al(s)": [2.0], "N15–Al(s)": [2.01], "Cl20–Al(s)": [2.44], "H21–Al(s)": [1.74]}, "own_bonds_Å": {"Ti1–N6": 2.19, "C2–N6": 1.48, "N6–C7": 1.48, "Ti1–N15": 2.17, "C11–N15": 1.48, "N15–C16": 1.48, "Ti1–Cl20": 2.42, "Ti1–H21": 1.86}, "bader_charge_e": -1.66, "bader_charges_e": {"Ti1": 1.28, "C2": 0.29, "N6": -1.34, "C7": 0.3, "C11": 0.29, "N15": -1.34, "C16": 0.3, "Cl20": -0.76}, "work_function_eV": {"clean": 4.3, "with_it": 3.78}, "d_band_centre_of_the_bonded_atoms_when_clean_eV": 1.23, "largest_move_of_a_slab_atom_Å": 0.2, "poses_and_their_eV_above_it_on_the_structures_mesh": [["Ti to 4 Al and 1 Ti; N to 1 Al (×2); Cl to 1 Al; H to 1 Al", 0.0], ["Ti to 4 Al and 1 Ti; N to 1 Al (×2); Cl to 1 Al; H to 1 Al", 0.31], ["Ti to 5 Al; N to 1 Al (×2); H to 1 Ti", 0.38]], "structure_Å": "Ti1 0.00 0.00 1.46; C2 2.50 -1.46 2.76; H3 3.08 -2.40 2.83; H4 2.35 -1.07 3.78; H5 3.09 -0.72 2.21; N6 1.20 -1.71 2.09; C7 0.54 -2.79 2.87; H8 1.22 -3.64 3.00; H9 -0.37 -3.15 2.36; H10 0.25 -2.42 3.87; C11 -2.72 0.83 2.57; H12 -3.53 1.57 2.66; H13 -2.55 0.40 3.58; H14 -3.06 0.03 1.91; N15 -1.48 1.46 2.07; C16 -1.19 2.61 2.96; H17 -0.37 3.22 2.57; H18 -2.09 3.25 3.05; H19 -0.92 2.27 3.97; Cl20 1.65 1.53 2.37; H21 -1.29 -1.32 1.64; Ti(s) -0.03 0.06 -1.29; Al(s) -1.44 -2.01 0.05; Al(s) 1.35 2.19 0.04; Al(s) 1.37 -2.12 0.15; Al(s) -1.47 2.11 0.16"}, "run_times": ["a search for a fragment's poses with the learned potential PET-MAD (105 atoms): 813 s on 16 vCPUs (Intel Xeon).", "relaxations with a learned potential, and not DFT (105 atoms): 43 s on one shared H100.", "rev-vdW-DF2 relaxation of a slab, 4 runs (84 to 105 atoms): 22 to 330 s each on 16 vCPUs (AMD EPYC, Intel Xeon).", "rev-vdW-DF2 single point on a slab, with a search for lower electronic states, 3 runs (84 to 105 atoms): 16 to 228 s each on 16 vCPUs (AMD EPYC).", "r²SCAN+rVV10 single point on a slab, with a search for lower electronic states, 2 runs (84 to 105 atoms): 87 to 358 s each on 16 vCPUs (AMD EPYC, Intel Xeon).", "optB88-vdW single point on a slab, with a search for lower electronic states, 2 runs (84 to 105 atoms): 23 to 47 s each on 16 vCPUs (AMD EPYC).", "RPBE single point on a slab, with a search for lower electronic states, 2 runs (84 to 105 atoms): 21 to 42 s each on 16 vCPUs (AMD EPYC, Intel Xeon).", "rev-vdW-DF2 force constants of an adsorbate by finite differences in the DFT code, 4 runs (105 atoms): 356 to 1,558 s each on 16 vCPUs (AMD EPYC, Intel Xeon)."]}